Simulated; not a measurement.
{"formula": "Ti3InN", "space_group": "Pm-3m", "property": "altermagnetism and spin splitting", "method": {"name": "r²SCAN", "program": "dft", "known_error": "Its classing of a given order agreed with a second analysis for all 137 antiferromagnets in our tests, so it is as sure as the calculated order and structure."}, "notes": ["The remaining notes are on the crystal's structure and ground state.", "A real form can lie above another if it is made at high pressure or temperature. DFT can also misrank two forms, as r²SCAN puts rutile above anatase, and hcp Co above bcc."], "caution": "The crystal's structure or ground state is in some doubt; see the notes after the results.", "values": {"is_altermagnet": false, "largest_spin_moment_within_a_sphere_μB": 0.38}, "structure": {"cell": {"a": 4.194}, "sites": [["Ti", "3c", 0, 0.5, 0.5], ["In", "1a", 0, 0, 0], ["N", "1b", 0.5, 0.5, 0.5]], "relaxed_in": "r²SCAN", "starting_structure": "a calculated one from the Materials Project"}, "ground_state": {"method": "r²SCAN", "program": "dft", "energy_above_hull_meV_per_atom": 28, "magnetic_order": "antiferromagnetic"}, "notes_on_the_results": {"notes": ["In the calculated order, spins are opposed in 1/3 of the Ti–Ti pairs at 2.97 Å and in 1/3 at 4.19 Å. The real crystal's pattern can be another.", "It isn't an altermagnet, since a translation takes one spin's atoms to the other's, which makes the two spins' bands the same at every k-point. None of the orders that were searched is one.", "The remaining notes are on the crystal's structure and ground state.", "The crystal lies 28 meV per atom above another structure of this formula, one from OQMD in space group Cmcm.", "DFT often gives a metal weak moments that the real one lacks, so this one's may not be real.", "In its magnetic order, a distortion strains the crystal by up to 2.8% and shifts atoms by up to 0.02 Å, which is averaged out in the structure that is given."]}}